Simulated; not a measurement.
{"formula": "Cu2ZnGeSe4", "space_group": "I-42m", "property": "relaxed structure and ground state", "method": {"name": "PBE", "program": "dft", "in_general": "The crystal is relaxed with density functional theory in a plane-wave PAW code, using PBE, a GGA functional, with spin. DFT starts from a learned potential's guess (PET-MAD or PET-OMat) where that lies near the starting structure, and from the starting structure too where the guess goes far. A few collinear magnetic orders are tried wherever a moment survives, and the relaxation keeps the starting symmetry unless such an order lowers it. All this is at 0 K, for perfectly ordered crystals, without zero-point energy, spin–orbit coupling, a Hubbard U or long-range dispersion forces."}, "structure": {"cell": {"a": 5.656, "c": 11.296}, "sites": [["Cu", "4d", 0, 0.5, 0.25], ["Zn", "2a", 0, 0, 0], ["Ge", "2b", 0, 0, 0.5], ["Se", "8i", 0.2457, 0.2457, 0.3698]], "relaxed_in": "PBE", "starting_structure": "a calculated one from the Materials Project", "before_relaxation": {"space_group": "I-42m", "cell": {"a": 5.653, "c": 11.291}, "sites": [["Cu", "4d", 0, 0.5, 0.25], ["Zn", "2a", 0, 0, 0], ["Ge", "2b", 0, 0, 0.5], ["Se", "8i", 0.2456, 0.2456, 0.3699]]}}, "values": {"volume_Å3_per_atom": 22.59, "density_g_per_cm3": 5.34, "formation_energy_eV_per_atom": -0.359, "band_gap_eV": 0.0, "magnetic_order": "none"}, "notes_on_the_results": {"notes": ["Relaxed Cu₂ZnGeSe₄: space group I-42m, 8 atoms in the primitive cell, 22.59 Å³ per atom, 5.34 g/cm³", "Neighbours: Cu has 4 Se at 2.41 Å [CuSe₄ tetrahedron]. Zn has 4 Se at 2.51 Å [ZnSe₄ tetrahedron]. Ge has 4 Se at 2.45 Å [GeSe₄ tetrahedron]. Se has 2 Cu at 2.41 Å, 1 Ge at 2.45 Å and 1 Zn at 2.51 Å. The shortest Cu–Zn distance is 4.00 Å, Cu–Ge 4.00 Å, Cu–Cu 4.00 Å and Zn–Ge 4.00 Å.", "Formation energy: −0.359 eV per atom, from fcc Cu (space group Fm-3m), hcp Zn (space group P6_3/mmc), Ge (space group Fd-3m) and trigonal Se (space group P3_121).", "Magnetism: no moments. No lower state came from starting with parallel spins.", "Band gap (PBE): none, or under 0.05 eV, as the valence and conduction bands touch or nearly do. The density of states at the Fermi level, averaged over about 0.1 eV, is 0.03 per eV per atom."]}, "run_times": {"this_calculation": ["PBE single point, 5 runs (8 atoms): from 8 s (200 k-points, light settings) to 20 s (600 k-points) on 4 vCPUs, summing to 63 s.", "PBE relaxation (8 atoms, 245 k-points, 5 steps): 15 s on 4 vCPUs (Intel Xeon).", "PBE single point with band energies, 3 runs (8 atoms, 245 k-points): from 11 s (bands at 8 k-points) to 22 s (bands at 114 k-points) on 4 vCPUs (AMD EPYC), summing to 45 s.", "PBE single point with band energies (8 atoms, 245 k-points, bands at 392 k-points): 30 s on 16 vCPUs (AMD EPYC).", "Together these used 16 vCPU-minutes."]}}